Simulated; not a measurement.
{"material": "amorphous Ge₁O₁.₇₁N₀.₁₉ on Si", "family": "amorphous insulators on silicon, germanium and other cubic channels", "design": {"channel": "Si", "host": "Ge", "guest": null, "share": 0.1, "nitrogen": 0.1}, "what": "one periodic stack of amorphous Ge₁O₁.₇₁N₀.₁₉ and Si(001), with two interfaces", "formula": "Ge44N10O89Si88", "method": "A stack is periodic, with two abrupt interfaces on Si(001), and has no native oxide, interlayer, hydrogen or fixed charge. The insulator has just enough extra anions to take the electrons of the faces' cut bonds. The insulator was melted and quenched between the faces by the learned potential PET-MAD, with every mass set to 25 u, under restraints that keep the channel whole, its back bonds free of anions, the anions apart and the film unpolarised. Then r²SCAN relaxed it for up to about eight steps at one k-point, with the channel's inner planes held, and lined up the two sides by the potentials at their atoms. The insulator's edges are medians over 6 cells of the glass alone, which PET-MAD quenched and r²SCAN relaxed. They are from PBE0 with 1/ε∞ of exact exchange, in one snapshot of PET-MAD's zero-point and 300 K vibrations. The channel's edges are HSE06's at r²SCAN's lattice, with the valence edge raised as spin–orbit coupling raises r²SCAN's. The code is our DFT code, but for the channel's lattice and spin–orbit shift and the glass's ε∞, which are VASP's.", "check_against_measurements": {"summary": "This method failed its check, against internal photoemission from one group on 12 channels and photoemission from seven groups on silicon. Between channels, a change in the insulator's conduction edge over the channel's valence edge was 0.68 eV off (root mean square), where 0.5 was allowed and predicting no change gives 0.70. A change of insulator was 0.69 eV off for electrons, against 0.64, and 0.87 for holes, against 0.92. Without silica, both were about twice as far off as predicting no change. Against internal photoemission, the conduction edges of insulators other than silica lay 0.5 eV too low on silicon, on average, and 0.5 eV too high on germanium. Barriers for holes were 0.7 eV too high on average, and Al₂O₃'s and HfO₂'s on silicon 0.9 to 2.3 eV too high. Nine of the alloy channels weren't compared, SiGe among them. The channel's gap, which the barrier for electrons subtracts, is unchecked, as are the density, the permittivity and the bonds.", "properties": {}}, "caveats": ["The potential feels no long-range field, and it sets where the ions near the interface end up, and so the interface's dipole. Melting eight pairs again in r²SCAN moved their mean barriers by up to 0.7 eV, and the standard errors leave that out.", "A stack has a gap if r²SCAN gives it over 0.3 eV at its one k-point. The others are averaged in, and the mean is unsound if they are the majority.", "By our own rule, a cell is partly crystallised if its cations' strongest Bragg peak is over half a perfect crystal's. Glassy ones have 0.15 to 0.4 of it, and some lie between.", "The hybrid's gaps of these glasses can miss those of real films by about 2 eV either way. Silica's is 9.9 eV against a measured 8.9 (Afanas'ev and Stesmans, 2000)."], "this_stack": {"electron_barrier_ev": null, "hole_barrier_ev": null, "r2scan_gap_at_one_k_point_ev": 0.074}, "mean_of_all_stacks": {"electron_barrier_ev": null, "hole_barrier_ev": null, "percent_with_a_gap": 40.0}, "partly_crystallised": false, "strongest_bragg_peak_of_the_cations": 0.208, "mean_atom_of_the_channel_faces": {"bonds_to_insulator_anions": 2.188, "bonds_to_insulator_cations": 0.062, "bonds_along_the_face": 0.0, "share_with_under_four_bonds": 0.0}, "largest_force_left_ev_angstrom": 0.092, "quench_ps": 14.7, "structure_from_learned_potential": {"lattice_angstrom": [[10.88, 0.0, 0.0], [0.0, 10.88, 0.0], [0.0, 0.0, 32.883]], "sites_fractional": [["Si", 0.0063, 0.0386, 0.416], ["Si", 0.2274, 0.2317, 0.4268], ["Si", 0.0307, 0.5275, 0.4149], ["Si", 0.2442, 0.727, 0.413], ["Si", 0.5263, 0.0196, 0.4147], ["Si", 0.7137, 0.2474, 0.4146], ["Si", 0.4998, 0.5345, 0.4091], ["Si", 0.7292, 0.7196, 0.4091], ["Si", 0.1254, 0.3745, 0.3728], ["Si", 0.371, 0.1302, 0.3764], ["Si", 0.1204, 0.8794, 0.3784], ["Si", 0.3709, 0.6359, 0.3644], ["Si", 0.6115, 0.3832, 0.3715], ["Si", 0.8644, 0.1373, 0.3735], ["Si", 0.6291, 0.8776, 0.372], ["Si", 0.8827, 0.6228, 0.3697], ["Si", 0.9984, 0.2524, 0.3315], ["Si", 0.2494, 0.9998, 0.3341], ["Si", 0.0036, 0.7568, 0.3316], ["Si", 0.2472, 0.4972, 0.3299], ["Si", 0.4946, 0.2484, 0.3315], ["Si", 0.7524, 0.0029, 0.3311], ["Si", 0.5056, 0.7579, 0.3288], ["Si", 0.7508, 0.4973, 0.3308], ["Si", 0.125, 0.125, 0.2895], ["Si", 0.375, 0.375, 0.2895], ["Si", 0.125, 0.625, 0.2895], ["Si", 0.375, 0.875, 0.2895], ["Si", 0.625, 0.125, 0.2895], ["Si", 0.875, 0.375, 0.2895], ["Si", 0.625, 0.625, 0.2895], ["Si", 0.875, 0.875, 0.2895], ["Si", 0.0, 0.0, 0.2481], ["Si", 0.25, 0.25, 0.2481], ["Si", 0.0, 0.5, 0.2481], ["Si", 0.25, 0.75, 0.2481], ["Si", 0.5, 0.0, 0.2481], ["Si", 0.75, 0.25, 0.2481], ["Si", 0.5, 0.5, 0.2481], ["Si", 0.75, 0.75, 0.2481], ["Si", 0.125, 0.375, 0.2068], ["Si", 0.375, 0.125, 0.2068], ["Si", 0.125, 0.875, 0.2068], ["Si", 0.375, 0.625, 0.2068], ["Si", 0.625, 0.375, 0.2068], ["Si", 0.875, 0.125, 0.2068], ["Si", 0.625, 0.875, 0.2068], ["Si", 0.875, 0.625, 0.2068], ["Si", 0.0, 0.25, 0.1654], ["Si", 0.25, 0.0, 0.1654], ["Si", 0.0, 0.75, 0.1654], ["Si", 0.25, 0.5, 0.1654], ["Si", 0.5, 0.25, 0.1654], ["Si", 0.75, 0.0, 0.1654], ["Si", 0.5, 0.75, 0.1654], ["Si", 0.75, 0.5, 0.1654], ["Si", 0.125, 0.125, 0.1241], ["Si", 0.375, 0.375, 0.1241], ["Si", 0.125, 0.625, 0.1241], ["Si", 0.375, 0.875, 0.1241], ["Si", 0.625, 0.125, 0.1241], ["Si", 0.875, 0.375, 0.1241], ["Si", 0.625, 0.625, 0.1241], ["Si", 0.875, 0.875, 0.1241], ["Si", 0.0016, 0.9959, 0.0819], ["Si", 0.2465, 0.2509, 0.0807], ["Si", 0.0046, 0.4947, 0.0796], ["Si", 0.2485, 0.7451, 0.0815], ["Si", 0.4983, 0.0057, 0.0832], ["Si", 0.7471, 0.2487, 0.0835], ["Si", 0.5024, 0.5026, 0.0811], ["Si", 0.7546, 0.7447, 0.0821], ["Si", 0.121, 0.3629, 0.0336], ["Si", 0.3768, 0.1289, 0.0409], ["Si", 0.1239, 0.8686, 0.0393], ["Si", 0.3682, 0.6175, 0.0383], ["Si", 0.6288, 0.3725, 0.0414], ["Si", 0.8306, 0.0817, 0.0485], ["Si", 0.6663, 0.9175, 0.0505], ["Si", 0.8731, 0.6137, 0.0386], ["Si", 0.0052, 0.2743, 0.977], ["Si", 0.2798, 0.9735, 0.003], ["Si", 0.9731, 0.7634, 0.9992], ["Si", 0.2808, 0.4666, 0.9934], ["Si", 0.4956, 0.263, 0.9992], ["Si", 0.7634, 0.9719, 0.9911], ["Si", 0.4345, 0.7506, 0.9866], ["Si", 0.7768, 0.4565, 0.9961], ["O", 0.3352, 0.7657, 0.8052], ["N", 0.277, 0.5367, 0.6897], ["O", 0.0728, 0.2049, 0.5094], ["O", 0.2334, 0.9918, 0.9559], ["O", 0.1014, 0.1537, 0.4163], ["O", 0.4194, 0.2554, 0.8043], ["O", 0.7271, 0.198, 0.5931], ["O", 0.6198, 0.1406, 0.8757], ["O", 0.7201, 0.0092, 0.9461], ["O", 0.9381, 0.7146, 0.518], ["O", 0.4816, 0.9856, 0.9238], ["Ge", 0.0149, 0.4477, 0.6057], ["Ge", 0.2989, 0.1788, 0.78], ["O", 0.8198, 0.0819, 0.8092], ["O", 0.8888, 0.8132, 0.5959], ["Ge", 0.4334, 0.1552, 0.6416], ["O", 0.0873, 0.7491, 0.806], ["Ge", 0.5809, 0.3531, 0.6827], ["O", 0.9566, 0.6548, 0.8729], ["O", 0.854, 0.3346, 0.5302], ["N", 0.5829, 0.2268, 0.9609], ["N", 0.1477, 0.2492, 0.791], ["O", 0.0373, 0.6431, 0.7263], ["O", 0.8618, 0.1395, 0.8891], ["O", 0.2204, 0.9488, 0.6019], ["Ge", 0.5936, 0.1044, 0.9282], ["O", 0.2002, 0.5194, 0.799], ["Ge", 0.8679, 0.2268, 0.5687], ["O", 0.7608, 0.7036, 0.6644], ["O", 0.8913, 0.0803, 0.5473], ["O", 0.6683, 0.2766, 0.7839], ["O", 0.4192, 0.5002, 0.449], ["Ge", 0.5275, 0.3525, 0.7826], ["Ge", 0.3498, 0.6142, 0.9125], ["O", 0.1088, 0.1142, 0.889], ["O", 0.0987, 0.9385, 0.5253], ["O", 0.4742, 0.1941, 0.5923], ["O", 0.9781, 0.4196, 0.8362], ["O", 0.0977, 0.3221, 0.9409], ["O", 0.4925, 0.6906, 0.5255], ["Ge", 0.3459, 0.9181, 0.6335], ["Ge", 0.0628, 0.2522, 0.7426], ["N", 0.2566, 0.6052, 0.5134], ["O", 0.6158, 0.9036, 0.5384], ["O", 0.7158, 0.9123, 0.8572], ["O", 0.5925, 0.1795, 0.6632], ["O", 0.4688, 0.8604, 0.605], ["O", 0.6152, 0.6262, 0.4193], ["O", 0.2742, 0.1312, 0.5471], ["Ge", 0.1076, 0.5261, 0.6974], ["O", 0.6239, 0.4624, 0.6456], ["Ge", 0.8566, 0.6281, 0.4833], ["Ge", 0.235, 0.2357, 0.5059], ["O", 0.2472, 0.6386, 0.8731], ["N", 0.5174, 0.5935, 0.8979], ["O", 0.3555, 0.743, 0.9444], ["Ge", 0.3688, 0.9146, 0.8252], ["N", 0.3559, 0.8977, 0.5228], ["O", 0.8766, 0.1432, 0.6559], ["Ge", 0.2285, 0.5852, 0.5685], ["O", 0.7251, 0.3318, 0.7048], ["Ge", 0.1312, 0.3887, 0.8226], ["Ge", 0.7882, 0.9669, 0.772], ["Ge", 0.2358, 0.9775, 0.5497], ["O", 0.5049, 0.6686, 0.6705], ["O", 0.5239, 0.1349, 0.5111], ["O", 0.9728, 0.2942, 0.6025], ["Ge", 0.8836, 0.5496, 0.8404], ["Ge", 0.7537, 0.0702, 0.8579], ["O", 0.8724, 0.8704, 0.987], ["O", 0.0586, 0.1049, 0.7188], ["O", 0.2924, 0.7995, 0.6651], ["O", 0.3098, 0.0216, 0.7893], ["O", 0.3375, 0.7648, 0.4498], ["Ge", 0.329, 0.0215, 0.9137], ["Ge", 0.6341, 0.6252, 0.643], ["Ge", 0.3072, 0.3658, 0.7049], ["Ge", 0.9742, 0.7133, 0.7699], ["O", 0.5946, 0.3639, 0.5354], ["O", 0.0206, 0.526, 0.6522], ["Ge", 0.9634, 0.6957, 0.5703], ["O", 0.0029, 0.7045, 0.9542], ["O", 0.5776, 0.7228, 0.9756], ["Ge", 0.3507, 0.6482, 0.6571], ["Ge", 0.6398, 0.6387, 0.935], ["O", 0.4112, 0.3164, 0.6622], ["Ge", 0.9772, 0.0623, 0.9147], ["O", 0.3303, 0.1846, 0.9113], ["O", 0.9162, 0.3061, 0.7546], ["O", 0.7305, 0.544, 0.4996], ["O", 0.2909, 0.1439, 0.4627], ["O", 0.5155, 0.9455, 0.4571], ["O", 0.5122, 0.483, 0.8123], ["Ge", 0.9234, 0.0486, 0.6968], ["Ge", 0.8235, 0.8392, 0.6436], ["O", 0.8999, 0.8544, 0.76], ["Ge", 0.774, 0.238, 0.7455], ["O", 0.1218, 0.7041, 0.5796], ["O", 0.6391, 0.912, 0.7771], ["O", 0.6419, 0.675, 0.5921], ["O", 0.4051, 0.8871, 0.0032], ["Ge", 0.3538, 0.7406, 0.5031], ["O", 0.6167, 0.7069, 0.8222], ["O", 0.7079, 0.954, 0.6361], ["N", 0.7889, 0.0746, 0.7293], ["O", 0.2726, 0.5132, 0.9458], ["O", 0.2859, 0.9362, 0.8708], ["O", 0.7378, 0.3137, 0.4576], ["Ge", 0.4791, 0.255, 0.5435], ["Ge", 0.5902, 0.8647, 0.8264], ["Ge", 0.5493, 0.7806, 0.5663], ["O", 0.3834, 0.3598, 0.9895], ["O", 0.9622, 0.9057, 0.9033], ["O", 0.3224, 0.2105, 0.7275], ["O", 0.9532, 0.014, 0.4616], ["N", 0.1655, 0.6, 0.43], ["O", 0.9114, 0.5455, 0.5802], ["O", 0.9357, 0.9001, 0.6764], ["Ge", 0.2182, 0.6671, 0.8214], ["O", 0.8019, 0.7466, 0.4513], ["Ge", 0.7284, 0.114, 0.638], ["O", 0.7539, 0.735, 0.9156], ["Ge", 0.1857, 0.2503, 0.9033], ["O", 0.3488, 0.6154, 0.6033], ["O", 0.4882, 0.3933, 0.7294], ["Ge", 0.2616, 0.5044, 0.4674], ["Ge", 0.914, 0.7536, 0.9123], ["Ge", 0.5928, 0.5707, 0.8478], ["O", 0.8799, 0.3572, 0.9795], ["O", 0.3514, 0.3377, 0.5262], ["Ge", 0.7231, 0.3849, 0.5056], ["O", 0.7381, 0.5054, 0.8579], ["O", 0.8671, 0.6121, 0.7915], ["O", 0.2147, 0.3607, 0.8667], ["O", 0.9776, 0.1288, 0.9645], ["Ge", 0.5007, 0.9778, 0.5093], ["O", 0.7133, 0.5109, 0.9551], ["N", 0.2009, 0.3529, 0.4616], ["O", 0.9442, 0.5182, 0.4557], ["N", 0.1358, 0.3632, 0.7093], ["O", 0.1578, 0.4452, 0.5801], ["Ge", 0.0045, 0.0607, 0.5102], ["O", 0.6239, 0.1306, 0.4217]]}, "structure_after_r2scan": {"lattice_angstrom": [[10.88, 0.0, 0.0], [0.0, 10.88, 0.0], [0.0, 0.0, 32.883]], "sites_fractional": [["Si", 0.0114, 0.0434, 0.4157], ["Si", 0.2417, 0.2178, 0.4311], ["Si", 0.0291, 0.5328, 0.4166], ["Si", 0.2428, 0.729, 0.4131], ["Si", 0.5293, 0.0224, 0.4155], ["Si", 0.7143, 0.2482, 0.4154], ["Si", 0.5018, 0.5373, 0.4095], ["Si", 0.7289, 0.722, 0.4101], ["Si", 0.1082, 0.3863, 0.3703], ["Si", 0.3726, 0.1324, 0.3767], ["Si", 0.12, 0.8808, 0.3794], ["Si", 0.3712, 0.6387, 0.3655], ["Si", 0.6123, 0.3845, 0.3729], ["Si", 0.8637, 0.138, 0.3746], ["Si", 0.6293, 0.8791, 0.3722], ["Si", 0.8822, 0.6249, 0.3697], ["Si", 0.9954, 0.2492, 0.3312], ["Si", 0.2494, 0.0006, 0.3346], ["Si", 0.0049, 0.7575, 0.3318], ["Si", 0.249, 0.4983, 0.3305], ["Si", 0.4967, 0.2509, 0.3319], ["Si", 0.7533, 0.0038, 0.3313], ["Si", 0.5059, 0.7581, 0.329], ["Si", 0.7506, 0.4972, 0.3313], ["Si", 0.125, 0.125, 0.2895], ["Si", 0.375, 0.375, 0.2895], ["Si", 0.125, 0.625, 0.2895], ["Si", 0.375, 0.875, 0.2895], ["Si", 0.625, 0.125, 0.2895], ["Si", 0.875, 0.375, 0.2895], ["Si", 0.625, 0.625, 0.2895], ["Si", 0.875, 0.875, 0.2895], ["Si", 0.0, 0.0, 0.2481], ["Si", 0.25, 0.25, 0.2481], ["Si", 0.0, 0.5, 0.2481], ["Si", 0.25, 0.75, 0.2481], ["Si", 0.5, 0.0, 0.2481], ["Si", 0.75, 0.25, 0.2481], ["Si", 0.5, 0.5, 0.2481], ["Si", 0.75, 0.75, 0.2481], ["Si", 0.125, 0.375, 0.2068], ["Si", 0.375, 0.125, 0.2068], ["Si", 0.125, 0.875, 0.2068], ["Si", 0.375, 0.625, 0.2068], ["Si", 0.625, 0.375, 0.2068], ["Si", 0.875, 0.125, 0.2068], ["Si", 0.625, 0.875, 0.2068], ["Si", 0.875, 0.625, 0.2068], ["Si", 0.0, 0.25, 0.1654], ["Si", 0.25, 0.0, 0.1654], ["Si", 0.0, 0.75, 0.1654], ["Si", 0.25, 0.5, 0.1654], ["Si", 0.5, 0.25, 0.1654], ["Si", 0.75, 0.0, 0.1654], ["Si", 0.5, 0.75, 0.1654], ["Si", 0.75, 0.5, 0.1654], ["Si", 0.125, 0.125, 0.1241], ["Si", 0.375, 0.375, 0.1241], ["Si", 0.125, 0.625, 0.1241], ["Si", 0.375, 0.875, 0.1241], ["Si", 0.625, 0.125, 0.1241], ["Si", 0.875, 0.375, 0.1241], ["Si", 0.625, 0.625, 0.1241], ["Si", 0.875, 0.875, 0.1241], ["Si", 0.0034, 0.995, 0.0825], ["Si", 0.2492, 0.249, 0.0812], ["Si", 0.0067, 0.4933, 0.0803], ["Si", 0.2504, 0.7436, 0.0818], ["Si", 0.4995, 0.0036, 0.0839], ["Si", 0.7492, 0.2473, 0.0843], ["Si", 0.5046, 0.5008, 0.0819], ["Si", 0.755, 0.7431, 0.0828], ["Si", 0.1264, 0.3637, 0.035], ["Si", 0.378, 0.1258, 0.0417], ["Si", 0.1265, 0.868, 0.0399], ["Si", 0.3714, 0.6149, 0.0395], ["Si", 0.6314, 0.3715, 0.0429], ["Si", 0.8307, 0.0788, 0.0499], ["Si", 0.6684, 0.9165, 0.0515], ["Si", 0.8744, 0.6121, 0.04], ["Si", 0.0122, 0.2727, 0.9798], ["Si", 0.2856, 0.9678, 0.0041], ["Si", 0.9756, 0.7615, 0.0015], ["Si", 0.2867, 0.464, 0.9951], ["Si", 0.4988, 0.2595, 0.0019], ["Si", 0.7675, 0.9709, 0.9927], ["Si", 0.4434, 0.7457, 0.9886], ["Si", 0.7817, 0.4535, 0.9987], ["O", 0.3521, 0.7634, 0.8064], ["N", 0.2864, 0.5375, 0.6901], ["O", 0.0736, 0.2115, 0.5133], ["O", 0.2409, 0.9814, 0.9565], ["O", 0.111, 0.1561, 0.4167], ["O", 0.4279, 0.2583, 0.8054], ["O", 0.7318, 0.2049, 0.5937], ["O", 0.6297, 0.1419, 0.8783], ["O", 0.7271, 0.004, 0.9469], ["O", 0.9407, 0.7176, 0.5189], ["O", 0.4892, 0.9836, 0.9248], ["Ge", 0.0172, 0.4515, 0.6069], ["Ge", 0.3115, 0.1774, 0.7803], ["O", 0.8333, 0.0788, 0.8132], ["O", 0.8999, 0.8212, 0.5965], ["Ge", 0.4373, 0.1588, 0.6416], ["O", 0.1051, 0.7429, 0.808], ["Ge", 0.5905, 0.354, 0.6825], ["O", 0.9698, 0.6552, 0.8749], ["O", 0.8557, 0.347, 0.5318], ["N", 0.5914, 0.2191, 0.9653], ["N", 0.1592, 0.2446, 0.7921], ["O", 0.0502, 0.6458, 0.7275], ["O", 0.8709, 0.1367, 0.8931], ["O", 0.2224, 0.9437, 0.603], ["Ge", 0.6013, 0.1016, 0.9307], ["O", 0.2228, 0.5138, 0.8005], ["Ge", 0.8712, 0.2342, 0.5683], ["O", 0.7655, 0.7074, 0.6634], ["O", 0.8894, 0.0878, 0.5467], ["O", 0.6764, 0.2718, 0.7853], ["O", 0.4234, 0.5038, 0.4503], ["Ge", 0.538, 0.3529, 0.7834], ["Ge", 0.3633, 0.6079, 0.9143], ["O", 0.1178, 0.1114, 0.8918], ["O", 0.0956, 0.9436, 0.5278], ["O", 0.4856, 0.2062, 0.5939], ["O", 0.9953, 0.423, 0.8365], ["O", 0.0994, 0.3225, 0.9421], ["O", 0.4936, 0.6904, 0.5246], ["Ge", 0.3514, 0.911, 0.6322], ["Ge", 0.0727, 0.2528, 0.7439], ["N", 0.26, 0.6023, 0.5133], ["O", 0.6161, 0.9054, 0.5382], ["O", 0.7204, 0.9123, 0.8607], ["O", 0.5997, 0.1812, 0.6643], ["O", 0.4765, 0.8506, 0.6059], ["O", 0.6165, 0.6287, 0.4216], ["O", 0.2735, 0.1328, 0.5517], ["Ge", 0.1181, 0.5272, 0.6987], ["O", 0.6411, 0.462, 0.646], ["Ge", 0.857, 0.6335, 0.4839], ["Ge", 0.2361, 0.2362, 0.5093], ["O", 0.263, 0.6355, 0.8743], ["N", 0.5309, 0.5882, 0.9001], ["O", 0.3687, 0.7381, 0.9455], ["Ge", 0.3848, 0.9133, 0.8256], ["N", 0.3561, 0.896, 0.525], ["O", 0.8793, 0.147, 0.6574], ["Ge", 0.2324, 0.5834, 0.5678], ["O", 0.7322, 0.3341, 0.7068], ["Ge", 0.1473, 0.3855, 0.8236], ["Ge", 0.8063, 0.9681, 0.7747], ["Ge", 0.2356, 0.9786, 0.5509], ["O", 0.5134, 0.6611, 0.6696], ["O", 0.5239, 0.1346, 0.513], ["O", 0.9733, 0.2984, 0.6038], ["Ge", 0.8988, 0.5514, 0.8417], ["Ge", 0.7633, 0.0694, 0.8613], ["O", 0.876, 0.8676, 0.9877], ["O", 0.0676, 0.1097, 0.7175], ["O", 0.301, 0.7967, 0.6661], ["O", 0.332, 0.0201, 0.7887], ["O", 0.335, 0.7682, 0.4504], ["Ge", 0.3366, 0.0203, 0.9151], ["Ge", 0.6429, 0.6244, 0.6412], ["Ge", 0.3205, 0.3696, 0.7066], ["Ge", 0.9909, 0.7151, 0.7717], ["O", 0.5962, 0.3671, 0.5341], ["O", 0.0267, 0.5214, 0.6548], ["Ge", 0.9691, 0.7003, 0.5707], ["O", 0.0096, 0.7004, 0.957], ["O", 0.5877, 0.7172, 0.9786], ["Ge", 0.3587, 0.6462, 0.6564], ["Ge", 0.6508, 0.6355, 0.9376], ["O", 0.4221, 0.3223, 0.6636], ["Ge", 0.9875, 0.0587, 0.918], ["O", 0.3358, 0.1836, 0.9162], ["O", 0.9263, 0.3082, 0.7562], ["O", 0.7315, 0.5502, 0.501], ["O", 0.2881, 0.1311, 0.4695], ["O", 0.5124, 0.9458, 0.4574], ["O", 0.5269, 0.4818, 0.8138], ["Ge", 0.9306, 0.0514, 0.697], ["Ge", 0.8285, 0.8431, 0.6433], ["O", 0.9236, 0.8608, 0.7638], ["Ge", 0.7838, 0.24, 0.7466], ["O", 0.1276, 0.7036, 0.58], ["O", 0.6593, 0.9066, 0.7784], ["O", 0.6502, 0.6749, 0.5904], ["O", 0.412, 0.8828, 0.0046], ["Ge", 0.3534, 0.7404, 0.5028], ["O", 0.6282, 0.7044, 0.8255], ["O", 0.7126, 0.9578, 0.6366], ["N", 0.8042, 0.0767, 0.7326], ["O", 0.2797, 0.5095, 0.9469], ["O", 0.2997, 0.9404, 0.8703], ["O", 0.746, 0.3162, 0.4581], ["Ge", 0.483, 0.2582, 0.5441], ["Ge", 0.6046, 0.862, 0.8271], ["Ge", 0.554, 0.7786, 0.5648], ["O", 0.3882, 0.3563, 0.9907], ["O", 0.973, 0.9028, 0.9058], ["O", 0.3351, 0.2118, 0.7282], ["O", 0.9581, 0.021, 0.4618], ["N", 0.1661, 0.6004, 0.4309], ["O", 0.9132, 0.5538, 0.5839], ["O", 0.938, 0.9015, 0.6778], ["Ge", 0.2371, 0.6622, 0.8226], ["O", 0.8023, 0.752, 0.4523], ["Ge", 0.7334, 0.1178, 0.6376], ["O", 0.7638, 0.7307, 0.9172], ["Ge", 0.192, 0.2492, 0.906], ["O", 0.353, 0.6132, 0.6028], ["O", 0.4973, 0.396, 0.7307], ["Ge", 0.265, 0.5024, 0.4662], ["Ge", 0.9239, 0.751, 0.9147], ["Ge", 0.6072, 0.5662, 0.8504], ["O", 0.8842, 0.3506, 0.9839], ["O", 0.351, 0.3386, 0.5296], ["Ge", 0.7259, 0.3906, 0.5049], ["O", 0.7541, 0.502, 0.8586], ["O", 0.8811, 0.6172, 0.7932], ["O", 0.2263, 0.3556, 0.8684], ["O", 0.9907, 0.1252, 0.9679], ["Ge", 0.4986, 0.9783, 0.5094], ["O", 0.7232, 0.5054, 0.9565], ["N", 0.2139, 0.3464, 0.4617], ["O", 0.9463, 0.5214, 0.4581], ["N", 0.1504, 0.3686, 0.7139], ["O", 0.1591, 0.4461, 0.581], ["Ge", 0.0053, 0.0663, 0.5106], ["O", 0.6244, 0.133, 0.4262]]}, "definitions": "The barrier for holes is the channel's valence edge less the insulator's, and that for electrons is the insulator's conduction edge less the channel's. By our own rule, the glass's valence edge passes over one filled level for every 20 anions, which in oxides usually puts it 0.2 to 0.7 eV under the highest, and with nitrogen can put it further. Its conduction edge passes over up to as many empty levels that are spread over fewer than ten atoms.", "notes_on_the_results": {"why_null": "Most of this design's stacks have no gap, so charge can cross their interfaces and pin the line-up. The mean barriers are left null, as are those of each stack with no gap."}, "run_times": ["r²SCAN and HSE06 on the channel's crystal in our DFT code (8 atoms): 26 s on 16 vCPUs (Intel Xeon).", "melt, quench and vibrations of the glass with PET-MAD, 6 runs (116 atoms): 1,190 to 2,680 s each on 4 vCPUs (AMD EPYC, Intel Xeon).", "r²SCAN relaxation of the glass in our DFT code, 6 runs (116 atoms): 173 to 667 s each on 16 vCPUs (AMD EPYC).", "levels of the glass in our DFT code, once with HSE06 and twice with dielectric-dependent PBE0, 6 runs (116 atoms): 464 to 934 s each on 16 vCPUs (AMD EPYC).", "melt and quench of the insulator on the channel with PET-MAD, 10 runs (231 atoms): 1,134 to 1,580 s each on 16 vCPUs (AMD EPYC).", "r²SCAN relaxation of the stack in our DFT code, 10 runs (231 atoms): 159 to 638 s each on 16 vCPUs (AMD EPYC, Intel Xeon)."]}